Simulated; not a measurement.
{"formula": "Co2MnGe", "space_group": "Fm-3m", "property": "relaxed structure and ground state", "method": {"name": "vdW-DF-cx", "program": "VASP 6.6.1", "in_general": "The crystal is relaxed with density functional theory in VASP, a plane-wave PAW code, using vdW-DF-cx, a nonlocal van der Waals functional, with spin. DFT starts from a learned potential's guess (PET-MAD or PET-OMat) where that lies near the starting structure, and from the starting structure too where the guess goes far. A few collinear magnetic orders are tried wherever a moment survives, and the relaxation keeps the starting symmetry unless such an order lowers it. All this is at 0 K, for perfectly ordered crystals, without zero-point energy, spin–orbit coupling or a Hubbard U. VASP gives the energies, forces and stresses, and our own optimiser moves the atoms and the cell, with the stress corrected for the finite cutoff.", "caveats": ["This functional's exchange is a GGA's, which makes a magnetic insulator's gap far too narrow, or closes it. In our test rev-vdW-DF2 gave NiCl₂ 1.0 eV, where HSE06 gave 4.2."]}, "notes": ["This functional's exchange is a GGA's, which makes a magnetic insulator's gap far too narrow, or closes it. In our test rev-vdW-DF2 gave NiCl₂ 1.0 eV, where HSE06 gave 4.2."], "structure": {"cell": {"a": 5.665}, "sites": [["Co", "8c", 0.25, 0.25, 0.25], ["Mn", "4a", 0, 0, 0], ["Ge", "4b", 0.5, 0.5, 0.5]], "relaxed_in": "vdW-DF-cx", "starting_structure": "a calculated one from the Materials Project", "before_relaxation": {"space_group": "Fm-3m", "cell": {"a": 5.686}, "sites": [["Co", "8c", 0.25, 0.25, 0.25], ["Mn", "4a", 0, 0, 0], ["Ge", "4b", 0.5, 0.5, 0.5]]}}, "values": {"volume_Å3_per_atom": 11.36, "density_g_per_cm3": 8.97, "formation_energy_eV_per_atom": -0.264, "band_gap_eV": 0.0, "magnetic_order": "ferromagnetic", "net_spin_moment_μB_per_formula_unit": 5.0, "largest_atomic_spin_moment_μB": 2.94}, "notes_on_the_results": {"notes": ["Relaxed Co₂MnGe: space group Fm-3m, 4 atoms in the primitive cell, 11.36 Å³ per atom, 8.97 g/cm³", "Neighbours: Co has 4 Ge at 2.45 Å, 4 Mn at 2.45 Å and 6 Co at 2.83 Å. Mn has 8 Co at 2.45 Å and 6 Ge at 2.83 Å. Ge has 8 Co at 2.45 Å and 6 Mn at 2.83 Å.", "Formation energy: −0.264 eV per atom, from ferromagnetic hcp Co (space group P6_3/mmc), antiferromagnetic fcc Mn (space group Fm-3m, not its usual form) and Ge (space group Fd-3m).", "Magnetism: ferromagnetic, with a net moment of 5.00 μB per formula unit (μ₀M = 1.282 T). The moments within atomic spheres, whose radii are about 0.4 of each atom's shortest bond and so grow with it, are Co 1.03, Mn 2.94, Ge −0.03 μB.", "This is the lowest state found from nine collinear starts. On the structure relaxed from parallel spins, rougher runs with fewer k-points give the states these energies in meV per Co or Mn atom, by the share of pairs that are opposed: parallel, 0; 1/4 of Co–Mn at 2.45 Å, 1/3 of Co–Co at 2.83 Å and half of Mn–Mn at 4.00 Å (0.8 μB on Co), +105; 1/4 of Co–Mn at 2.45 Å, half of Co–Co at 2.83 Å and half of Mn–Mn at 4.00 Å (0.6 μB on Co), +126. With each relaxed and with the full k-points, the best other state of this shape lies 126 meV per Co or Mn atom higher. One opposed order ends in a cell of another shape, which differs from this one by a strain of up to 15%, and lies 75 meV per Co or Mn atom above this state. That isn't a coupling of the spins, and isn't counted as one. An order that turns over less often, as with two layers up and two down, or unevenly, as with one spin in four, lies closer to parallel spins, at +105 meV per Co or Mn atom in the rougher runs, but isn't counted as the best other state. The list leaves out further states, from +130 up.", "Band gap (vdW-DF-cx): none, so it is a metal. The density of states at the Fermi level, averaged over about 0.1 eV, is 0.30 per eV per atom. Its spin polarisation is 99%, in favour of the majority spin. It is a half-metal: the minority spin has a gap of 0.48 eV, with the Fermi level 0.08 eV above the gap's lower edge."]}, "run_times": {"this_calculation": ["VASP, vdW-DF-cx single point, 12 runs: from 19 s (4 atoms, 5×5×5 k-mesh, spin-polarised, light settings) to 5.3 min (8 atoms, 486 k-points, spin-polarised) on 16 vCPUs (AMD EPYC), summing to 26 min.", "VASP, vdW-DF-cx single point (16 atoms, 128 k-points, spin-polarised, light settings): 6.7 min on 32 vCPUs (Intel Xeon).", "The learned potential PET-OMat, finite-difference Hessian to precondition DFT's relaxation, 9 runs: from 12 s (4 atoms) to 13 s (8 atoms) on 4 vCPUs (AMD EPYC), summing to 1.9 min.", "VASP, vdW-DF-cx relaxation, 9 runs (spin-polarised): from 80 s (4 atoms, 432 k-points, 3 steps) to 21 min (8 atoms, 486 k-points, 4 steps) on 16 vCPUs (AMD EPYC), summing to 83 min.", "VASP, vdW-DF-cx single point with band energies (4 atoms, 13×13×13 k-mesh, bands at 106 k-points, spin-polarised): 1.9 min on 16 vCPUs (AMD EPYC).", "Together these used 33 vCPU-hours."]}}